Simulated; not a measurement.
{"material": "amorphous SiO₂/largely crystalline HfO₂ with an oxide layer of 75% Ta and 25% Cs", "family": "dipole layers between amorphous silica and largely crystalline hafnia", "design": {"dopant": "Ta", "codopant": "Cs", "share": 25}, "added_cations_1e14_per_cm2": {"Cs": 1.81, "Ta": 5.44}, "method": "Learned potentials made this structure. NEP89 quenched the two films, and PET-MAD relaxed them, and then, with every mass set to 25 u, melted the middle of the stack at 5000 K, held it at 3200 K for 4.5 ps, cooled it to 1400 K in 9 ps and then to 100 K, and relaxed it. r²SCAN at 500 eV (PAW, Γ point, dipole correction) then relaxed it for up to 12 steps, towards 0.12 eV/Å. Atoms tagged 0 stayed where the potentials put them, and those tagged 2 moved as one body. The undoped stacks' and crystalline oxides' values were calculated beforehand in the DFT code, with the same PAW files. A threshold shift is the vacuum step of a blank, which is the same stack with a layer of HfO₂, less this stack's.", "check_against_measurements": "This method missed its check: for six elements, differences between mean shifts were 0.32 V off, where 0.25 was allowed and predicting no change gives 0.44. That supports a large change's direction, and not its size. The other quantities are unchecked. No measured shift was compared for Cs.", "limits": "There is no silicon channel, gate metal or fixed charge, and the layer was put at the interface by hand. The potentials have no explicit long-range electrostatics. PET-MAD's energies favour large dipoles more than r²SCAN's do, so it probably exaggerates differences between layers. The slab's free faces can set its gap. The melt's height is fixed by an assumed volume for each oxide, which the added thickness mostly repeats.", "note": "This is one small glass. Its step scatters from glass to glass by 0.6 to 1.2 V, depending on the layer, so only the mean of many is a prediction. A state's shares are as the DFT code divides it among the atoms, and another division would give other shares.", "zero_of_the_shifts": "The blank only adds HfO₂ to HfO₂, which should shift nothing, yet its vacuum step lies 0.26 ± 0.05 V from that of the stack with no layer, for an unknown cause. So the zero of these shifts is unsure by about that much, and those from the blank were mostly more negative than the measured ones.", "threshold_shift_of_all_cells_V": {"mean": -0.837, "standard_error": 0.093, "cells": 128, "mean_from_the_stack_with_no_layer": -0.572}, "r2SCAN": {"vacuum_step_hafnia_less_silica_eV": -1.777, "slab_gap_eV": 2.962, "highest_filled_state_shares": {"O": 0.94, "Si": 0.05, "Hf": 0.0, "Ta": 0.0, "Cs": 0.01}, "lowest_empty_state_shares": {"O": 0.35, "Si": 0.0, "Hf": 0.15, "Ta": 0.5, "Cs": 0.0}, "threshold_shift_V": -0.014, "largest_force_left_eV_per_angstrom": 0.306, "dopants": {"Cs": {"effective_coordination_number": 6.14, "oxygen_bond_angstrom": 3.157, "share_of_its_oxygens_on_Si": 0.54, "share_of_its_oxygens_on_Hf": 0.38}, "Ta": {"effective_coordination_number": 4.98, "oxygen_bond_angstrom": 1.933, "share_of_its_oxygens_on_Si": 0.18, "share_of_its_oxygens_on_Hf": 0.68}}, "Si_O_Si_bridges": 45, "oxygens_on_one_Si": 6, "O_O_bonds": 0}, "structure_from_the_learned_potentials": {"cell_angstrom": [10.5, 10.5, 30.0], "elements": "O O Si O Si O Si O O O O Si O Si O O Si O O O O O O Si O O O O Si O O O Si Si Si O O Si O O Si O Si O O Si Si O O Si O Si Si O Si Si O O O O O O O O O O O Si O O Si Si Hf O O Hf O Hf Hf O O O O O O Hf O Hf O O O O O Hf Hf O Hf Hf O O Hf Hf O O Hf Hf Hf O O Hf O Hf O O O O O O Hf Hf O O O Hf O Hf O O O O O O O O O O O O Hf O O O Hf Hf O O O O O O O Ta O O O Ta O Ta Ta Cs Ta O O O O Ta Cs O", "tags": "111000110001001010101111110011110111101001001100010100001011100110110101222222112212222211212222122111211211212111222212121211211121111121121121111111111111111111111111", "positions_angstrom": [[3.99, 1.958, 10.564], [2.975, 5.783, 10.021], [0.006, 5.486, 11.858], [10.055, 2.446, 9.047], [4.059, 4.326, 6.097], [10.076, 6.903, 7.888], [2.262, 6.945, 10.848], [8.937, 2.1, 12.795], [9.13, 8.247, 6.01], [6.52, 6.773, 7.852], [8.006, 0.011, 5.942], [4.588, 8.866, 10.799], [5.602, 4.932, 6.031], [1.937, 6.441, 5.789], [1.2, 7.606, 9.826], [5.473, 0.71, 6.679], [5.922, 4.899, 12.961], [7.048, 4.171, 8.084], [6.498, 6.259, 12.218], [9.766, 10.467, 7.795], [8.791, 0.637, 10.336], [5.451, 7.912, 9.834], [4.926, 4.338, 9.604], [3.268, 0.857, 9.576], [6.506, 2.635, 10.49], [9.172, 6.413, 11.882], [3.003, 5.303, 5.251], [2.064, 6.485, 7.414], [8.992, 0.696, 11.954], [7.66, 10.346, 17.263], [2.11, 3.448, 9.386], [5.332, 5.496, 14.394], [3.913, 1.186, 6.523], [7.739, 6.371, 11.126], [6.507, 3.995, 9.591], [5.425, 9.326, 12.104], [1.354, 6.375, 12.076], [9.46, 9.825, 6.305], [7.533, 4.988, 10.348], [7.665, 1.368, 8.136], [1.809, 9.397, 6.046], [7.889, 7.606, 10.054], [6.841, 5.403, 7.028], [6.835, 9.361, 8.055], [7.82, 10.276, 12.635], [0.646, 3.16, 10.059], [6.793, 7.977, 8.91], [0.389, 10.054, 5.521], [3.007, 0.001, 5.814], [6.239, 10.39, 13.004], [3.948, 2.685, 5.804], [3.367, 4.48, 9.164], [1.074, 7.456, 8.249], [0.328, 6.162, 5.484], [9.141, 1.09, 8.811], [9.542, 6.713, 6.362], [10.453, 0.016, 12.172], [3.537, 4.511, 7.577], [4.204, 10.051, 9.772], [4.828, 3.9, 12.24], [0.07, 4.632, 10.491], [3.166, 1.264, 7.969], [1.465, 8.93, 7.609], [0.833, 2.359, 11.446], [3.32, 8.024, 11.376], [2.218, 7.992, 5.284], [7.085, 3.8, 13.146], [5.218, 2.444, 11.506], [8.254, 5.712, 6.248], [1.806, 0.474, 10.155], [6.946, 0.243, 7.185], [1.364, 0.806, 11.743], [9.891, 8.815, 24.312], [2.887, 2.317, 22.743], [8.136, 4.721, 24.739], [8.139, 0.907, 23.224], [9.885, 2.32, 22.74], [4.638, 0.907, 23.227], [4.791, 5.048, 19.328], [8.14, 1.102, 21.058], [2.887, 7.565, 22.727], [1.139, 9.959, 24.744], [9.838, 0.66, 19.263], [8.142, 9.964, 24.744], [9.889, 5.038, 22.924], [6.389, 8.816, 24.316], [6.387, 10.292, 22.934], [1.14, 6.153, 23.207], [2.937, 4.134, 19.145], [1.36, 6.41, 21.029], [4.635, 9.963, 24.749], [4.659, 9.971, 17.195], [9.894, 7.566, 22.724], [2.889, 3.571, 24.325], [6.388, 3.574, 24.32], [8.136, 2.278, 24.696], [2.885, 2.559, 20.596], [9.887, 3.572, 24.322], [9.89, 10.292, 22.928], [0.836, 4.733, 17.525], [2.897, 7.878, 20.651], [3.285, 8.358, 17.258], [4.64, 2.276, 24.7], [8.159, 5.242, 17.398], [6.372, 7.766, 20.616], [1.139, 0.906, 23.222], [9.82, 2.296, 20.617], [1.021, 8.933, 20.349], [1.139, 7.517, 24.682], [9.797, 7.8, 20.492], [1.139, 4.715, 24.74], [8.074, 5.074, 19.392], [8.208, 3.653, 20.921], [4.544, 6.412, 20.959], [6.389, 5.039, 22.919], [8.142, 7.523, 24.678], [6.384, 2.318, 22.74], [2.89, 5.036, 22.926], [6.959, 6.087, 16.175], [8.139, 6.156, 23.205], [4.691, 8.975, 20.949], [4.64, 4.72, 24.74], [8.105, 6.451, 21.039], [2.888, 8.814, 24.314], [0.923, 3.762, 20.442], [4.77, 10.429, 19.46], [1.134, 2.272, 24.697], [6.402, 6.375, 19.135], [6.104, 10.057, 14.618], [3.024, 1.204, 19.091], [6.391, 7.569, 22.726], [8.156, 5.275, 14.791], [1.671, 9.539, 17.112], [9.277, 3.216, 18.735], [6.402, 3.853, 19.106], [5.629, 1.364, 12.658], [4.642, 7.522, 24.678], [10.014, 6.052, 19.352], [6.446, 2.523, 20.653], [2.889, 10.29, 22.931], [9.434, 2.91, 15.541], [4.618, 1.184, 21.096], [4.639, 6.155, 23.205], [1.334, 0.013, 18.847], [9.241, 8.715, 18.772], [8.075, 9.01, 20.886], [2.661, 7.007, 15.866], [2.453, 0.534, 12.813], [1.176, 1.273, 21.031], [2.736, 4.182, 15.278], [4.858, 5.08, 17.136], [3.796, 5.519, 15.644], [6.35, 9.05, 19.001], [7.646, 7.923, 15.97], [2.784, 6.721, 18.832], [10.319, 3.202, 17.204], [0.887, 1.786, 17.519], [6.373, 9.309, 16.377], [8.836, 3.707, 13.911], [3.298, 1.394, 15.248], [1.343, 5.303, 19.351], [10.338, 4.541, 13.167], [5.218, 7.623, 16.501], [6.469, 1.069, 19.229], [3.118, 9.207, 19.117], [8.109, 10.19, 19.26], [0.002, 8.521, 14.58], [4.66, 3.656, 20.854]]}, "structure_after_r2SCAN": {"cell_angstrom": [10.5, 10.5, 30.0], "elements": "O O Si O Si O Si O O O O Si O Si O O Si O O O O O O Si O O O O Si O O O Si Si Si O O Si O O Si O Si O O Si Si O O Si O Si Si O Si Si O O O O O O O O O O O Si O O Si Si Hf O O Hf O Hf Hf O O O O O O Hf O Hf O O O O O Hf Hf O Hf Hf O O Hf Hf O O Hf Hf Hf O O Hf O Hf O O O O O O Hf Hf O O O Hf O Hf O O O O O O O O O O O O Hf O O O Hf Hf O O O O O O O Ta O O O Ta O Ta Ta Cs Ta O O O O Ta Cs O", "tags": "111000110001001010101111110011110111101001001100010100001011100110110101222222112212222211212222122111211211212111222212121211211121111121121121111111111111111111111111", "positions_angstrom": [[4.065, 1.876, 10.522], [2.976, 5.772, 10.02], [-0.025, 5.48, 11.851], [10.055, 2.446, 9.047], [4.059, 4.326, 6.097], [10.076, 6.903, 7.888], [2.249, 6.921, 10.849], [8.923, 1.951, 12.825], [9.13, 8.247, 6.01], [6.52, 6.773, 7.852], [8.006, 0.011, 5.942], [4.574, 8.812, 10.786], [5.602, 4.932, 6.031], [1.937, 6.441, 5.789], [1.198, 7.599, 9.829], [5.473, 0.71, 6.679], [5.95, 4.88, 12.789], [7.048, 4.171, 8.084], [6.46, 6.284, 12.081], [9.766, 10.467, 7.795], [8.829, 0.604, 10.32], [5.453, 7.872, 9.827], [4.938, 4.336, 9.605], [3.282, 0.811, 9.554], [6.56, 2.603, 10.413], [9.162, 6.426, 11.866], [3.003, 5.303, 5.251], [2.064, 6.485, 7.414], [9.046, 0.589, 11.926], [8.113, 10.322, 17.002], [2.122, 3.439, 9.408], [5.24, 5.476, 14.121], [3.913, 1.186, 6.523], [7.751, 6.382, 11.067], [6.521, 3.996, 9.578], [5.421, 9.28, 12.078], [1.337, 6.344, 12.074], [9.46, 9.825, 6.305], [7.574, 4.991, 10.294], [7.665, 1.368, 8.136], [1.809, 9.397, 6.046], [7.918, 7.631, 10.021], [6.841, 5.403, 7.028], [6.835, 9.361, 8.055], [7.896, 10.094, 12.512], [0.648, 3.149, 10.062], [6.793, 7.977, 8.91], [0.389, 10.054, 5.521], [3.007, 0.001, 5.814], [6.343, 10.286, 12.926], [3.948, 2.685, 5.804], [3.378, 4.47, 9.166], [1.074, 7.456, 8.249], [0.328, 6.162, 5.484], [9.141, 1.09, 8.811], [9.542, 6.713, 6.362], [10.523, -0.043, 12.138], [3.537, 4.511, 7.577], [4.159, 9.967, 9.739], [4.88, 3.789, 12.17], [0.054, 4.612, 10.5], [3.166, 1.264, 7.969], [1.465, 8.93, 7.609], [0.825, 2.343, 11.452], [3.315, 7.984, 11.394], [2.218, 7.992, 5.284], [7.223, 3.885, 12.862], [5.304, 2.358, 11.446], [8.254, 5.712, 6.248], [1.808, 0.49, 10.126], [6.946, 0.243, 7.185], [1.399, 0.798, 11.717], [10.382, 8.785, 24.056], [3.378, 2.287, 22.487], [8.627, 4.691, 24.482], [8.63, 0.877, 22.967], [10.376, 2.29, 22.484], [5.129, 0.877, 22.97], [5.3, 4.986, 19.112], [8.626, 1.069, 20.804], [3.378, 7.535, 22.47], [1.63, 9.929, 24.488], [10.297, 0.609, 19.019], [8.633, 9.934, 24.488], [10.38, 5.008, 22.668], [6.88, 8.786, 24.06], [6.878, 10.262, 22.678], [1.631, 6.123, 22.95], [3.448, 4.14, 18.933], [1.916, 6.362, 20.819], [5.126, 9.933, 24.493], [5.029, 9.996, 17.028], [10.385, 7.536, 22.468], [3.38, 3.541, 24.068], [6.879, 3.544, 24.063], [8.627, 2.248, 24.439], [3.375, 2.549, 20.35], [10.378, 3.542, 24.066], [10.381, 10.262, 22.672], [1.272, 4.801, 17.363], [3.337, 7.883, 20.409], [3.627, 8.358, 17.059], [5.131, 2.246, 24.444], [8.915, 5.154, 17.266], [6.838, 7.727, 20.308], [1.63, 0.876, 22.966], [10.318, 2.245, 20.385], [1.457, 8.899, 20.15], [1.63, 7.487, 24.426], [10.24, 7.82, 20.255], [1.63, 4.685, 24.484], [8.637, 5.007, 19.247], [8.708, 3.612, 20.768], [5.102, 6.383, 20.668], [6.88, 5.009, 22.662], [8.632, 7.493, 24.421], [6.875, 2.288, 22.483], [3.381, 5.006, 22.67], [7.305, 5.991, 16.471], [8.63, 6.126, 22.948], [5.18, 8.934, 20.649], [5.131, 4.69, 24.484], [8.525, 6.439, 20.799], [3.379, 8.784, 24.058], [1.432, 3.717, 20.224], [5.212, 10.414, 19.18], [1.625, 2.242, 24.44], [6.971, 6.33, 18.724], [6.312, 9.945, 14.54], [3.515, 1.252, 18.812], [6.882, 7.538, 22.469], [7.967, 4.96, 14.918], [2.051, 9.603, 16.894], [9.73, 3.162, 18.598], [6.937, 3.828, 18.898], [5.78, 1.29, 12.596], [5.133, 7.492, 24.421], [10.511, 6.044, 19.256], [6.947, 2.469, 20.413], [3.38, 10.26, 22.674], [9.662, 2.864, 15.46], [5.093, 1.15, 20.84], [5.13, 6.124, 22.949], [1.793, 0.086, 18.596], [9.696, 8.662, 18.504], [8.486, 9.002, 20.597], [2.946, 7.004, 15.732], [2.518, 0.536, 12.756], [1.674, 1.224, 20.759], [2.955, 4.13, 15.322], [5.332, 4.994, 16.96], [4.046, 5.471, 15.579], [6.791, 8.99, 18.644], [7.941, 7.796, 15.924], [3.226, 6.742, 18.597], [10.669, 3.308, 17.001], [1.253, 1.888, 17.333], [6.728, 9.228, 16.288], [8.838, 3.596, 13.865], [3.602, 1.392, 15.085], [1.838, 5.279, 19.14], [10.281, 4.544, 13.17], [5.498, 7.58, 16.463], [6.94, 1.02, 18.985], [3.497, 9.255, 18.918], [8.583, 10.169, 18.943], [0.251, 8.529, 14.58], [5.167, 3.613, 20.621]]}, "run_times": ["melt and quench of 2 cells with the learned potential PET-MAD, 64 runs (168 atoms): 2,110 to 6,771 s each on 4 vCPUs (AMD EPYC, Intel Xeon).", "r²SCAN relaxation, 128 runs (168 atoms): 144 to 1,174 s each on 16 vCPUs (AMD EPYC, Intel Xeon).", "HSE06 single point, 4 runs (168 atoms): 467 to 1,101 s each on 16 vCPUs (AMD EPYC)."]}